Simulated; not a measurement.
{"formula": "SrYAgS3", "space_group": "Pnma", "property": "electric field gradients and quadrupole couplings", "method": {"name": "r²SCAN", "program": "dft", "known_error": "In our tests on 74 crystals, 83 quadrupole couplings of various elements lay typically 10% from the measured ones, and within 25% four times in five, though small ones can be far off."}, "notes": ["The gradients are for atoms at rest. Vzz is the tensor's principal value of largest size. A coupling is the size of eQVzz/h, for the isotope's tabulated quadrupole moment Q (Stone, IAEA, INDC(NDS)-0833, 2021). A site's number counts its element's sites in the structure's order.", "The remaining notes are on the crystal's structure and ground state.", "r²SCAN puts Cu's and Ag's filled d levels too high, so such a compound's gap is typically 0.6 to 1.1 eV too narrow, and can close."], "caution": "Some of these results are doubtful; see the notes after them.", "values": {"sites": {"Ag": {"Vzz_1e21_V_per_m2": 3.26, "asymmetry": 0.45}, "Sr": {"Vzz_1e21_V_per_m2": 3.66, "asymmetry": 0.26, "isotope": "87Sr", "quadrupole_coupling_size_MHz": 27.0, "highest_NQR_line_MHz": 4.48}, "Y": {"Vzz_1e21_V_per_m2": 2.12, "asymmetry": 0.85}, "S1": {"Vzz_1e21_V_per_m2": 5.33, "asymmetry": 0.89, "Vzz_axis": "at 54° to its shortest bond (to Ag)", "isotope": "33S", "quadrupole_coupling_size_MHz": 8.95, "highest_NQR_line_MHz": 5.03}, "S2": {"Vzz_1e21_V_per_m2": 5.26, "asymmetry": 0.17, "Vzz_axis": "towards a neighbouring Ag", "isotope": "33S", "quadrupole_coupling_size_MHz": 8.82, "highest_NQR_line_MHz": 4.43}, "S3": {"Vzz_1e21_V_per_m2": -2.0, "asymmetry": 0.32, "Vzz_axis": "towards a neighbouring Y", "isotope": "33S", "quadrupole_coupling_size_MHz": 3.36, "highest_NQR_line_MHz": 1.71}}}, "structure": {"cell": {"a": 13.391, "b": 4.031, "c": 10.454}, "sites": [["Ag", "4c", 0.0021, 0.25, 0.092], ["Sr", "4c", 0.2684, 0.25, 0.5406], ["Y", "4c", 0.4843, 0.25, 0.8312], ["S", "4c", 0.1162, 0.25, 0.8743], ["S", "4c", 0.1434, 0.25, 0.2517], ["S", "4c", 0.3967, 0.25, 0.0663]], "relaxed_in": "r²SCAN", "starting_structure": "a calculated one from the Open Quantum Materials Database"}, "ground_state": {"method": "r²SCAN", "program": "dft", "energy_above_hull_meV_per_atom": 25, "magnetic_order": "none"}, "notes_on_the_results": {"notes": ["By Löwdin's projections, S1's p orbital along the axis of Vzz holds 1.57 electrons, and the two across it 1.64 each on average; S2's p orbital along the axis of Vzz holds 1.57 electrons, and the two across it 1.64 each on average; S3's p orbital along the axis of Vzz holds 1.63 electrons, and the two across it 1.60 each on average. These counts move charge from anions to cations, so they compare only between sites with like neighbours, and to about 0.03 electron. In our tests an imbalance of under 0.2 electron followed the gradient poorly.", "Where the asymmetry is near 1, Vzz's sign and axis say little.", "The remaining notes are on the crystal's structure and ground state.", "Another structure of this formula, one from OQMD in space group C2/m, lies 21 meV per atom below the crystal."]}, "run_times": {"this_property": ["r²SCAN single point with electric field gradients (24 atoms, 72 k-points): 18 s on 16 vCPUs (Intel Xeon).", "r²SCAN single point (24 atoms, 72 k-points): 12 s on 16 vCPUs (AMD EPYC).", "Together these used 8.0 vCPU-minutes."]}}